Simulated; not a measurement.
{"formula": "Sc2NbCo2", "space_group": "Immm", "property": "Bader charges", "method": {"name": "r²SCAN, with Bader's analysis of the density", "program": "our DFT code", "known_error": "In our tests on over 100 crystals, our DFT code's and VASP's mean charges of an element differed by 0.01 e in the median, and by about 0.3 e at most, in perchlorates, where our DFT code's match a calculation with all the electrons."}, "notes": ["A Bader charge is not an oxidation state: in a salt it's usually smaller, and in an alloy it also counts how the atoms share the space.", "Our own script averages the atoms' charges, and gives any maximum of the density on a bond between two like atoms of a non-metal or metalloid to those atoms.", "Electrons between the atoms, as in an electride, count as an atom's unless the density has a maximum there.", "The remaining notes are on the crystal's structure and ground state.", "r²SCAN puts the magnetic metals Cr, Fe and Co too low in energy beside many of their compounds, so one that has been made can seem unstable, most of all where that element is among its competing phases."], "caution": "The crystal's structure or ground state is in some doubt; see the notes after the results.", "structure": {"cell": {"a": 3.828, "b": 5.221, "c": 8.44}, "sites": [["Sc", "4i", 0, 0, 0.294], ["Nb", "2b", 0, 0.5, 0.5], ["Co", "4g", 0, 0.2852, 0]], "relaxed_in": "r²SCAN", "starting_structure": "a calculated one from the Alexandria database"}, "values": {"mean_charges_e": {"Sc": 1.49, "Nb": -0.03, "Co": -1.47}, "mean_basin_volumes_Å3": {"Sc": 11.7, "Nb": 21.2, "Co": 19.9}}, "ground_state": {"method": "r²SCAN", "program": "our DFT code", "energy_above_hull_meV_per_atom": 125, "magnetic_order": "antiferromagnetic", "kind_of_order_is_decided_in_this_method": false}, "notes_on_the_results": {"notes": ["The remaining notes are on the crystal's structure and ground state.", "The magnetic order is undecided, since the lowest states are too close to rank with confidence. DFT often gives a metal weak moments that the real one lacks, so this one's may not be real."]}, "run_times": {"this_property": ["Our DFT code, r²SCAN single point with Bader charges (10 atoms, 540 k-points, spin-polarised): 45 s on 16 vCPUs (AMD EPYC)."]}}